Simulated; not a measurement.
{"material": "amorphous Sn₅₇Zn₄₃ oxide", "family": "amorphous oxide semiconductors", "design": {"base": "Sn", "second": "Zn", "second_percent": 43, "third": null, "third_percent": 0, "fourth": null, "fourth_percent": 0}, "nominal_atomic_percent": {"O": 61.09, "Sn": 22.18, "Zn": 16.73}, "method": "One cell of this glass, which learned potentials quenched from the melt and DFT then relaxed. One cell's values scatter about the glass's. Springs kept the hot anions from pairing. So fast a quench leaves more disorder than a real glass has, and the composition may really crystallise or unmix. VASP then calculated the cells in r²SCAN+rVV10 at one k-point, without spin. A cell counts as relaxed if no force is over 0.15 eV/Å. A learned potential proposes how the ions follow a strain or a field, and directions in which it slides are pinned. That can leave one cell's modulus a fifth too high. The moduli are Voigt's averages, an upper bound. Neighbours are counted within 1.32 times the cation's usual distance to its three nearest anions, and their means are over the cations. The mean bond length averages each kind of bond's median. The formation energy is from the elements' crystals and molecules, whose runs had their own cutoff and k-meshes, with no correction. The electrons' responses are plain r²SCAN's. ε∞ is from our DFT code, by perturbation theory on a 3×3×3 mesh, with the cells as VASP had relaxed them. The ions' part of κ is VASP's, with Born charges from a finite field at one k-point. The spectrum is VASP's, of independent electrons on a 3×3×3 mesh, with the empty bands raised by HSE06's shift. Tauc's line is fitted where α is 30,000 to 200,000 per cm, and no gap is given where it ends well below the cells' lowest transitions. The index is at 633 nm, from our DFT code's ε∞, with that spectrum's dispersion.", "check_against_measurements": {"summary": "Against measurements on dense films and bulk glasses of oxides and oxynitrides, this method's mean error, and its root-mean-square error in a change, were: density 1% low and 5% (45 cases); Young's modulus 18% low and 21% (29 cases); index 1% high and 3% (34 cases); dielectric constant κ 3% low and 37% (76 cases); Tauc gap 13% low and 23% (31 cases, and 1 with no value). Over amorphous materials of all sorts, they were 1% high and 2% for 50 bond lengths, and 1% high and 13% for 53 coordination numbers. No formation energy or thermal conductivity was compared. Those cases had ε∞ from VASP's finite field at one k-point, so the index and κ with our DFT code's ε∞ haven't been compared with measurements.", "properties": {"density": {"bar": "met", "least_change_taken_as_resolved": "12%"}, "Young's modulus": {"bar": "missed, with an error in a change of 21% (23% among films), against a bar of 11% and 64% for predicting no change", "least_change_taken_as_resolved": "26%"}, "refractive index": {"bar": "missed, with an error in a change of 4.1% among films, against a bar of 3.5% and 19% for predicting no change", "least_change_taken_as_resolved": "7%"}, "dielectric constant κ": {"bar": "missed, with an error in a change of 37% (45% among films), against a bar of 15% and 90% for predicting no change", "least_change_taken_as_resolved": "57%"}, "mean bond length": {"bar": "missed, with an error in a change of 2.7% among films, against a bar of 2% and 22% for predicting no change", "least_change_taken_as_resolved": "4%"}, "mean coordination number": {"bar": "missed, with an error in a change of 13% (15% among films), against a bar of 10% and 69% for predicting no change", "least_change_taken_as_resolved": "17%"}}}, "atoms_in_the_cell": {"O": 60, "Sn": 22, "Zn": 16}, "density_g_per_cm3": 6.308, "youngs_modulus_gpa": 108.65, "mean_coordination": 5.237, "mean_bond_length_angstrom": 2.043, "formation_energy_ev_per_atom": -1.672, "static_dielectric_constant": 15.329, "refractive_index": 2.169, "bulk_modulus_gpa": 110.525, "shear_modulus_gpa": 40.658, "electronic_dielectric_constant": 4.391, "hse06_gap_between_levels_at_gamma_ev": 2.044, "failures": [], "structure_from_the_learned_potential": {"cubic_cell_side_angstrom": 10.678, "positions_angstrom": {"O": [[10.647, 2.984, 7.37], [10.028, 10.433, 3.493], [5.055, 0.988, 4.113], [3.166, 9.926, 8.703], [5.201, 8.731, 6.783], [9.812, 5.253, 9.137], [2.129, 5.63, 2.152], [10.066, 2.433, 9.631], [8.943, 8.03, 3.577], [3.804, 3.349, 3.564], [3.468, 1.104, 0.699], [6.433, 6.285, 6.429], [3.744, 9.728, 2.509], [7.723, 2.485, 8.581], [9.716, 3.066, 4.784], [4.411, 6.755, 8.832], [0.343, 0.058, 8.26], [7.185, 9.82, 5.145], [2.678, 0.002, 5.982], [0.98, 5.716, 4.61], [9.299, 5.361, 3.238], [2.006, 3.328, 5.394], [8.411, 3.899, 1.015], [4.603, 7.526, 0.881], [2.32, 8.419, 10.668], [10.134, 6.607, 0.863], [9.037, 8.981, 0.41], [8.34, 10.352, 8.728], [8.588, 8.353, 6.727], [6.859, 2.925, 5.988], [6.893, 4.623, 3.651], [0.246, 7.94, 8.546], [4.151, 2.202, 6.54], [5.931, 2.288, 1.544], [3.393, 7.194, 4.061], [1.463, 3.049, 0.291], [6.073, 0.562, 7.051], [6.251, 9.941, 1.55], [5.312, 2.172, 9.655], [9.198, 5.49, 6.299], [8.931, 0.684, 6.132], [0.358, 8.896, 5.684], [7.154, 6.577, 1.316], [7.765, 1.728, 3.377], [1.835, 1.092, 3.544], [10.364, 2.61, 2.404], [0.531, 10.599, 0.551], [7.829, 7.005, 9.051], [1.473, 5.044, 7.297], [4.379, 4.366, 0.967], [6.026, 9.361, 9.368], [3.896, 5.298, 5.657], [2.625, 3.012, 8.727], [6.01, 7.416, 3.894], [1.929, 5.554, 9.756], [8.289, 1.175, 0.433], [6.759, 4.787, 9.972], [1.116, 8.242, 2.769], [5.006, 4.287, 7.93], [2.584, 7.812, 6.723]], "Sn": [[1.531, 9.488, 7.217], [9.202, 9.445, 5.02], [3.23, 3.948, 7.026], [9.438, 1.444, 7.933], [7.109, 2.781, 10.578], [4.81, 7.161, 5.574], [0.136, 4.308, 5.846], [5.889, 2.511, 7.719], [8.49, 5.793, 10.673], [7.013, 9.422, 7.374], [2.801, 5.053, 3.929], [0.771, 3.953, 9.142], [3.217, 1.707, 4.797], [10.533, 1.756, 0.71], [9.369, 6.806, 7.794], [7.478, 10.066, 10.657], [3.501, 2.967, 10.569], [7.682, 6.551, 3.229], [4.903, 0.653, 2.085], [4.216, 8.448, 9.765], [8.647, 3.465, 3.049], [7.014, 1.142, 5.067]], "Zn": [[2.471, 6.555, 8.18], [0.281, 6.06, 2.556], [6.133, 5.891, 8.333], [4.241, 10.491, 7.064], [0.88, 7.021, 10.349], [5.403, 5.841, 0.371], [10.002, 8.96, 2.095], [7.309, 4.757, 5.725], [5.245, 8.444, 2.497], [1.56, 7.634, 4.805], [2.74, 7.465, 1.783], [2.311, 10.444, 10.554], [5.407, 3.793, 2.635], [10.208, 9.539, 9.632], [10.636, 1.495, 4.021], [1.857, 9.96, 3.093]]}}, "structure_relaxed_by_dft": {"cubic_cell_side_angstrom": 10.672, "positions_angstrom": {"O": [[10.635, 2.988, 7.368], [10.035, 10.425, 3.495], [5.057, 0.994, 4.114], [3.162, 9.921, 8.692], [5.195, 8.726, 6.782], [9.804, 5.249, 9.135], [2.126, 5.622, 2.14], [10.065, 2.431, 9.636], [8.935, 8.028, 3.581], [3.802, 3.345, 3.566], [3.476, 1.091, 0.691], [6.427, 6.287, 6.423], [3.746, 9.724, 2.533], [7.724, 2.49, 8.57], [9.694, 3.067, 4.789], [4.415, 6.751, 8.842], [0.351, 0.066, 8.257], [7.179, 9.814, 5.132], [2.668, 0.002, 5.97], [0.986, 5.71, 4.611], [9.296, 5.359, 3.247], [1.996, 3.31, 5.394], [8.406, 3.904, 1.013], [4.605, 7.532, 0.889], [2.318, 8.422, 10.668], [10.126, 6.606, 0.862], [9.026, 8.96, 0.408], [8.339, 10.348, 8.721], [8.58, 8.345, 6.724], [6.847, 2.927, 5.982], [6.885, 4.621, 3.646], [0.26, 7.941, 8.539], [4.147, 2.192, 6.535], [5.93, 2.282, 1.534], [3.393, 7.182, 4.039], [1.473, 3.04, 0.303], [6.078, 0.56, 7.052], [6.252, 9.937, 1.55], [5.309, 2.167, 9.646], [9.196, 5.489, 6.3], [8.937, 0.685, 6.12], [0.351, 8.88, 5.692], [7.152, 6.579, 1.322], [7.756, 1.727, 3.37], [1.828, 1.104, 3.526], [10.36, 2.62, 2.408], [0.528, 10.585, 0.558], [7.836, 7.022, 9.051], [1.468, 5.043, 7.296], [4.378, 4.361, 0.963], [6.015, 9.36, 9.375], [3.886, 5.291, 5.654], [2.61, 2.995, 8.717], [6.006, 7.405, 3.906], [1.926, 5.543, 9.754], [8.282, 1.177, 0.427], [6.758, 4.79, 9.958], [1.112, 8.23, 2.77], [4.989, 4.284, 7.936], [2.597, 7.803, 6.707]], "Sn": [[1.533, 9.481, 7.212], [9.196, 9.441, 5.021], [3.222, 3.935, 7.019], [9.438, 1.442, 7.929], [7.106, 2.783, 10.566], [4.792, 7.158, 5.576], [0.135, 4.304, 5.84], [5.884, 2.51, 7.714], [8.483, 5.797, 10.669], [7.004, 9.41, 7.379], [2.8, 5.052, 3.919], [0.767, 3.951, 9.139], [3.209, 1.7, 4.79], [10.547, 1.758, 0.719], [9.376, 6.808, 7.791], [7.477, 10.063, 10.651], [3.502, 2.957, 10.56], [7.678, 6.548, 3.236], [4.904, 0.651, 2.09], [4.211, 8.449, 9.772], [8.638, 3.466, 3.043], [7.011, 1.141, 5.063]], "Zn": [[2.483, 6.544, 8.172], [0.277, 6.057, 2.555], [6.133, 5.893, 8.321], [4.241, 10.495, 7.052], [0.893, 7.023, 10.361], [5.395, 5.843, 0.368], [9.996, 8.952, 2.09], [7.315, 4.756, 5.722], [5.255, 8.444, 2.509], [1.551, 7.641, 4.787], [2.751, 7.469, 1.802], [2.3, 10.45, 10.519], [5.411, 3.788, 2.631], [10.205, 9.529, 9.626], [10.622, 1.497, 4.033], [1.844, 9.965, 3.066]]}}, "run_times": ["r²SCAN response to a field in our DFT code, 4 runs (98 to 100 atoms): 26 to 33 s each on one H100."]}